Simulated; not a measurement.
{"material": "Ba₀.₅Sr₀.₅Sn₀.₅Ge₀.₅O₃/KSbO₃ on KSbO₃(001)", "family": "junctions of perovskite oxides", "design": {"substrate": "KSbO3", "face": "001", "first": "Ba0.5Sr0.5Sn0.5Ge0.5O3", "second": "KSbO3"}, "method": "PAW at 520 eV. Each layer is relaxed in r²SCAN as a strained bulk crystal. Its band edges are those of a dielectric-dependent hybrid, which is PBE0 with its share of exact exchange set once to the inverse of the layer's electronic permittivity in r²SCAN. r²SCAN adds the shifts from a finer k-mesh and from spin–orbit coupling. The potentials at the atoms of an r²SCAN superlattice line up the two layers, whose middles are held while the interfaces relax, and the barriers are the mean of its two interfaces'.", "check_against_measurements": {"summary": "The barrier for holes was compared with five measured junctions (Schafranek et al., 2011; Treske et al., 2015; Baniecki et al., 2017; Kim et al., 2019; Hoffmann et al., 2026), which are too few for a verdict. Two of the five are photoemission values that their authors think 0.3 and 0.4 eV too small, and two more junctions were left out since laboratories disagree. Its mean error was 0.58 eV in a value, more than the measured values' mean size of 0.34 eV, and 0.43 eV in a change between two junctions, which beats predicting no change (0.73 eV) only through one of the five. Two barriers calculated as 1.1 eV were measured as 0.16 and 0.30 eV, and one calculated as −0.54 eV as 0.15 eV. HSE06, which hadn't been chosen beforehand, did better on the same five, with 0.37 eV in a value and 0.16 eV in a change. The barrier for electrons did worse than predicting no change, with a mean error of 1.2 eV on six junctions, whose values were derived from valence offsets and gaps, or from tunnelling fits that their authors call underestimates (Kim et al., 2017 and 2019; Cho et al., 2021). Alloys and the gaps are unchecked.", "properties": {"barrier for holes": {"bar": "missed, with too few cases, an error in a change of 0.43 eV, against a bar of 0.35 and 0.73 for predicting no change, and an error in a value of 0.58 eV, against a bar of 0.17", "least_change_taken_as_resolved": "0.75 eV"}}, "failed": {"barrier for electrons": "an error in a change of 0.83 eV, against a bar of 0.13 and 0.27 for predicting no change"}}, "no_result": "A layer has next to no gap in r²SCAN, so it has no permittivity to set the hybrid by.", "run_times": ["r²SCAN relaxation of a strained layer in the DFT code, 4 runs (20 atoms): 31 to 70 s each on 16 vCPUs (AMD EPYC, Intel Xeon).", "r²SCAN bands and permittivity of a strained layer in the DFT code (20 atoms): 128 s on 16 vCPUs (AMD EPYC).", "r²SCAN bands and permittivity of a strained layer in the DFT code, with no result: 6 s on 16 vCPUs (AMD EPYC).", "r²SCAN relaxation of the superlattice (120 atoms): 312 s on 16 vCPUs (Intel Xeon)."]}